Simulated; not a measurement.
{"formula": "ScGa", "space_group": "Cmcm", "property": "phonon-limited electrical resistivity", "method": {"name": "An attempt at harmonic phonons and their coupling to each spin's electrons by linear response in PBEsol, without spin–orbit coupling", "program": "dft", "known_error": "It leaves out magnons and disorder of the spins, and in our tests it gave 0.24 to 0.79 times the measured resistivities of seven magnets that are ordered at 300 K, and Fe's current a polarisation of 21%, against 77% measured in a film (arXiv:2412.20531)."}, "notes": ["It's in PBEsol since we don't run r²SCAN's linear response on magnets."], "caution": "The crystal's structure or ground state is in some doubt; see the notes after the results.", "structure": {"cell": {"a": 4.039, "b": 10.174, "c": 3.876}, "sites": [["Sc", "4c", 0, 0.1381, 0.25], ["Ga", "4c", 0, 0.4199, 0.25]], "relaxed_in": "r²SCAN", "starting_structure": "a measured one from the Crystallography Open Database"}, "values": {"resistivity_300K_microohm_cm": null}, "ground_state": {"method": "r²SCAN", "program": "dft", "energy_above_hull_meV_per_atom": 0, "magnetic_order": "ferromagnetic", "kind_of_order_is_decided_in_this_method": false}, "notes_on_the_results": {"notes": ["No value is given. PBEsol loses its moments, so the response would be of another state than the ground state's. Either state may be the real one.", "The remaining notes are on the crystal's structure and ground state.", "Learned potentials relaxed some other structures of this formula and put them higher, and DFT didn't calculate them, so one may still be lower.", "The magnetic order is undecided, since the lowest states are too close to rank with confidence. DFT often gives a metal weak moments that the real one lacks, so this one's may not be real."]}, "run_times": {"this_property": ["PBEsol single point (4 atoms, 120 k-points, spin-polarised): 7 s on 4 vCPUs (Intel Xeon 6975P-C).", "PBEsol relaxation (4 atoms, 480 k-points, 6 steps): 8 s on 4 vCPUs (Intel Xeon).", "PBEsol relaxation, 2 runs (4 atoms, 2,646 k-points): 11 s (spin-polarised, 2 steps) and 13 s (6 steps) on 16 vCPUs.", "Together these used 7.4 vCPU-minutes."]}}